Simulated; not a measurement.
{"step": "cyclo[CH(CH2CH3)CH2CH2CH2CH2]* → cyclo[C(CH2CH3)CH2CH2CH2CH2]* + H*", "face": "Ir(100)", "about": "Part of a network of reactions for the thermal atomic layer deposition of Ir on itself. The slab was cut from the crystal at rev-vdW-DF2's lattice (a = 3.859 Å), and is 7.7 Å thick, with its lowest 60% of atoms held. In rev-vdW-DF2 its surface energy is 22% above that of the lowest face that was tried, (111). In rev-vdW-DF2's tests of this slab with Cl, CO and an adatom, a finer k-mesh than the energies' moved an energy of adsorption by up to 0.009 eV (0.5%), a wider cell (where the site was the same) by 0.02 eV (0.9%), and more held layers by 0.06 eV (3.3%), where the percentages are of those energies' mean size. This face is as it was cut. A real clean Ir(100) takes on a denser, nearly hexagonal top layer, which many adsorbates undo, and which wasn't calculated.", "method": "Plane-wave PAW DFT in our DFT code. rev-vdW-DF2 made the structures and vibrations, from starts that learned potentials proposed, and r²SCAN+rVV10, optB88-vdW and RPBE are single points on those structures. optB88-vdW is close kin to rev-vdW-DF2, so their agreement shows little, and RPBE has no dispersion, so it binds large fragments too weakly. A star marks what is adsorbed. Each fragment is alone in its cell on a clean face, where a film that grows is crowded and rough. Energies are electronic, with no zero-point energy unless they say so. The slab is Ir80, with its lowest 48 atoms held, in a cell of 1.19 nm² by 25 Å, with a dipole correction. Its k-mesh is 2×2 shifted for structures and 3×3 shifted for energies, which are extrapolated from a Gaussian smearing of 0.2 eV. Each energy had a search for lower electronic states. rev-vdW-DF2's also tested for a magnet, and the other methods have spin only where it found one. Wavenumbers are with the slab held still, so by the reduced mass the stretch of a bond to one of its atoms is too low, by up to about half where that atom is much the lighter. Reactants and products are each at their lowest found, and apart, from runs that aren't among those timed here. Free molecules and solids were relaxed in rev-vdW-DF2 too, in cells and meshes of their own, and each method has one cutoff for them and the slab. Atoms count as bonded within 1.22 times the sum of their covalent radii plus 0.1 Å, and hollows of different stacking aren't told apart.", "search": "The learned potential PET-MAD began 18 scans and 40 guesses with the bonds half made, and refined the lowest, which it also tried at 24 other places. Another learned potential climbed from 32 copies of the lowest tops. DFT tried 4 of the lowest paths, and a lower one may exist. Moves between sites and conformers are taken to be faster than the step. One calculator jumped between all these structures, which is the likely cause of any warning on its trajectory's energy.", "known_errors": ["Against 15 barriers of small molecules on Ru, Rh, Ir and NiAl, derived from measurements (three are those of functionals that match molecular beams, one of them RPBE), the mean absolute error was 0.41 eV (46% of the mean size) in rev-vdW-DF2, 0.50 (55%) in r²SCAN+rVV10, 0.35 (39%) in optB88-vdW and 0.16 (18%) in RPBE. On average rev-vdW-DF2 put the 7 from the gas 0.56 eV (77%) too low, the 5 splittings on the surface 0.29 eV (31%) too low and the 3 recombinations 0.28 eV (22%) too high. In rev-vdW-DF2, 29 differences between them of over 0.2 eV (0.87 on average) were 58% off, and 86% had the right sign. So rev-vdW-DF2 missed our pass mark (0.2 eV and 25%, with differences under 50% off and 85% right in sign). RPBE met it. Trends between faces are barely tested. No measured case had a halogen, a precursor or a large ligand, or was on Mo or a silicide.", "A random 162 steps were searched again on PET-MAD alone, about three times as hard and from another seed. In rev-vdW-DF2 its top was over 0.1 eV lower (about 14% of a typical barrier) in 24, and that much higher in 11. Only 10 of the lower ones were converged saddles that lead to the products, and those were at most 0.5 eV lower.", "As a test of the program alone, VASP made r²SCAN+rVV10 single points on the same structures for 1099 steps of smaller fragments without spin. Its barriers differed from our DFT code's by a mean 0.004 eV (0.6% of their mean size), and by at most 0.03."], "outcome": "The top is a saddle that was converged on DFT's forces, with a negative curvature along its mode. DFT relaxations from its two sides gave the structures before and after it. Those could stop at 0.05 eV/Å, so either may be a shelf and no true minimum.", "top_above_the_reactants_eV": {"rev-vdW-DF2": 0.66, "r²SCAN+rVV10": 0.59, "optB88-vdW": 0.76, "RPBE": 1.04, "range": "0.45 eV, 59% of their mean size (0.17 eV without RPBE)"}, "top_above_the_free_molecule_eV": {"rev-vdW-DF2": -0.26, "r²SCAN+rVV10": -0.56, "optB88-vdW": -0.26, "RPBE": 1.4, "range": "1.96 eV, 316% of their mean size (0.30 eV without RPBE)", "signs": "differ, but only by RPBE's"}, "reaction_energy_eV": {"rev-vdW-DF2": -0.17, "r²SCAN+rVV10": -0.34, "optB88-vdW": -0.03, "RPBE": 0.28, "range": "0.62 eV, 302% of their mean size (0.31 eV without RPBE)", "signs": "differ, but only by RPBE's"}, "rates": {"about": "By transition-state theory, at kT/h over the highest in free energy of the top and the two sides, with no tunnelling, diffusion or count of equivalent paths. Where two fragments meet, a constant is per site, and is to be multiplied by both coverages. The adsorbate's atoms vibrate harmonically on a rigid slab, with imaginary modes and those under 50 cm⁻¹ raised to that, which understates the entropy of what is loosely bound.", "°C": [200, 300, 400], "forward": {"rev-vdW-DF2_zero_point_change_to_the_top_eV": -0.14, "rev-vdW-DF2_prefactor_over_the_top_at_300_°C_per_s": "2.3e+12", "log10_rate_constant_per_s": {"rev-vdW-DF2": [6.7, 7.8, 8.5], "r²SCAN+rVV10": [7.5, 8.4, 9.0], "optB88-vdW": [5.6, 6.9, 7.7], "RPBE": [2.7, 4.4, 5.7], "range": [4.8, 4.0, 3.3], "range_without_RPBE": [1.9, 1.5, 1.3]}}, "backward": {"rev-vdW-DF2_zero_point_change_to_the_top_eV": 0.02, "rev-vdW-DF2_prefactor_over_the_top_at_300_°C_per_s": "1.8e+13", "log10_rate_constant_per_s": {"rev-vdW-DF2": [4.1, 5.7, 6.9], "r²SCAN+rVV10": [3.1, 4.9, 6.2], "optB88-vdW": [4.5, 6.0, 7.2], "RPBE": [4.9, 6.4, 7.4], "range": [1.8, 1.5, 1.2], "range_without_RPBE": [1.4, 1.1, 1.0]}}, "from_the_gas": {"about": "Of an ideal gas that is trapped at every collision, and then either leaves or takes this step, on 15 sites a nm².", "collisions_per_site_and_s_at_10_Pa": [8100.0, 7400.0, 6800.0], "log10_chance_per_collision": {"rev-vdW-DF2": [-0.3, -0.8, -1.3], "r²SCAN+rVV10": [0.0, 0.0, 0.0], "optB88-vdW": [-0.3, -0.8, -1.3], "RPBE": [-17.7, -15.4, -13.7], "range": [17.7, 15.4, 13.7], "range_without_RPBE": [0.3, 0.8, 1.3]}}}, "in_rev-vdW-DF2": {"apart": {"cyclo[CH(CH2CH3)CH2CH2CH2CH2]*": "no bond to the slab", "cyclo[C(CH2CH3)CH2CH2CH2CH2]*": "H to 1 Ir; C to 1 Ir", "H*": "H to 2 Ir"}, "along_the_path": {"before": {"eV_against_the_top_on_the_structures_mesh": -0.64, "parting_C8–H9_Å": 1.16, "bonded": "no bond to the slab"}, "top": {"eV_against_the_top_on_the_structures_mesh": 0.0, "parting_C8–H9_Å": 1.53, "bonded": "H to 1 Ir"}, "after": {"eV_against_the_top_on_the_structures_mesh": -0.51, "parting_C8–H9_Å": 2.28, "bonded": "C to 1 Ir; H to 2 Ir; H to 1 Ir"}}, "at_the_top": {"bonds_to_the_slab_Å": {"H9–Ir(s)": [1.69]}, "own_bonds_Å": {"C1–C5": 1.52, "C5–C8": 1.53, "C8–C10": 1.54, "C10–C13": 1.52, "C13–C16": 1.53, "C8–C19": 1.55, "C16–C19": 1.54}, "bader_charge_e": 0.12, "bader_charges_e": {"C1": 0.01, "C5": 0.04, "C8": -0.08, "C10": 0.03, "C13": 0.03, "C16": 0.03, "C19": 0.02}, "work_function_eV": {"clean": 5.81, "with_it": 4.67}, "d_band_centre_of_the_bonded_atoms_when_clean_eV": -2.02, "largest_move_of_a_slab_atom_Å": 0.13, "wavenumbers_cm-1": "890i 51 58 67 107 121 137 162 197 226 248 265 397 410 538 593 621 706 731 760 813 873 902 923 938 981 1013 1023 1039 1077 1105 1113 1138 1170 1203 1226 1242 1249 1280 1296 1307 1356 1368 1370 1383 1408 1414 1422 1432 1799 2536 2653 2765 2836 2843 2885 2896 2914 2966 2971 2972 2995 3015", "structure_Å": "C1 0.00 0.00 3.28; H2 0.16 0.56 2.34; H3 -1.04 0.18 3.59; H4 0.67 0.45 4.03; C5 0.25 -1.49 3.10; H6 0.09 -2.00 4.08; H7 -0.51 -1.93 2.42; C8 1.65 -1.91 2.64; H9 1.72 -0.96 1.43; C10 2.81 -1.17 3.32; H11 2.54 -1.09 4.40; H12 2.97 -0.14 2.96; C13 4.02 -2.08 3.16; H14 4.84 -1.86 3.86; H15 4.47 -1.91 2.14; C16 3.47 -3.51 3.25; H17 3.99 -4.18 2.54; H18 3.62 -3.93 4.26; C19 1.97 -3.39 2.93; H20 1.64 -4.10 2.13; H21 1.35 -3.68 3.80; Ir(s) 1.74 -2.03 0.13"}}, "notes": ["In RPBE the reactant lies above the free molecule at this structure, so that method's rates here mean little.", "No barrier was sought between the gas and its adsorbed state."], "run_times": ["a search for a fragment's poses with the learned potential PET-MAD (101 atoms): 1,574 s on 16 vCPUs (Intel Xeon).", "a search for a step's saddles with the learned potential PET-MAD (101 atoms): 1,025 s on 16 vCPUs (Intel Xeon).", "rev-vdW-DF2 search for a saddle and its ends in our DFT code, with the learned potential PET-MAD choosing the steps, 2 runs (101 atoms): 860 to 1,042 s each on 16 vCPUs (AMD EPYC).", "rev-vdW-DF2 relaxation of a slab in our DFT code (80 atoms): 58 s on 16 vCPUs (Intel Xeon).", "rev-vdW-DF2 single point on a slab in our DFT code, with a search for lower electronic states, 3 runs (80 to 101 atoms): 29 to 641 s each on 16 vCPUs (AMD EPYC, Intel Xeon).", "r²SCAN+rVV10 single point on a slab in our DFT code, with a search for lower electronic states, 2 runs (80 to 101 atoms): 193 to 752 s each on 16 vCPUs (AMD EPYC, Intel Xeon).", "optB88-vdW single point on a slab in our DFT code, with a search for lower electronic states, 2 runs (80 to 101 atoms): 49 to 89 s each on 16 vCPUs (AMD EPYC).", "RPBE single point on a slab in our DFT code, with a search for lower electronic states, 2 runs (80 to 101 atoms): 56 to 83 s each on 16 vCPUs (AMD EPYC).", "searches for saddles and their ends with a learned potential, and not DFT (101 atoms): 13 s on one shared H100.", "rev-vdW-DF2 force constants of an adsorbate by finite differences in our DFT code, 4 runs (101 atoms): 972 to 3,090 s each on 16 vCPUs (Intel Xeon)."]}